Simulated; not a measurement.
{"formula": "AgAlSiSe4", "space_group": "I-4", "property": "Bader charges", "method": {"name": "r²SCAN+rVV10, with Bader's analysis of the density", "program": "our DFT code", "known_error": "In our tests on over 100 crystals, our DFT code's and VASP's mean charges of an element differed by 0.01 e in the median, and by about 0.3 e at most, in perchlorates, where our DFT code's match a calculation with all the electrons."}, "notes": ["A Bader charge is not an oxidation state: in a salt it's usually smaller, and in an alloy it also counts how the atoms share the space.", "Our own script averages the atoms' charges, and gives any maximum of the density on a bond between two like atoms of a non-metal or metalloid to those atoms.", "The remaining notes are on the crystal's structure and ground state.", "r²SCAN+rVV10 puts Cu's and Ag's filled d levels too high, so such a compound's gap is typically 0.6 to 1.1 eV too narrow, and can close."], "values": {"mean_charges_e": {"Ag": 0.34, "Al": 2.21, "Si": 2.2, "Se": -1.19}, "mean_basin_volumes_Å3": {"Ag": 22.4, "Al": 6.4, "Si": 8.7, "Se": 34.3}}, "structure": {"cell": {"a": 5.92, "c": 9.968}, "sites": [["Ag", "2a", 0, 0, 0], ["Al", "2b", 0, 0, 0.5], ["Si", "2c", 0, 0.5, 0.25], ["Se", "8g", 0.2218, 0.2445, 0.3605]], "relaxed_in": "r²SCAN+rVV10", "starting_structure": "a calculated one, made by putting other elements into a structure from the Materials Project or the Crystallography Open Database and relaxing it with the learned potential PET-OMat"}, "ground_state": {"method": "r²SCAN+rVV10", "program": "our DFT code", "energy_above_hull_meV_per_atom": 6, "magnetic_order": "none"}, "run_times": {"this_property": ["Our DFT code, r²SCAN+rVV10 single point with Bader charges (7 atoms, 245 k-points): 27 s on 4 vCPUs (AMD EPYC)."]}}